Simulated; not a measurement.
{"formula": "KCuF3", "space_group": "I4/mcm", "property": "the electronic and static permittivities, Born charges and optical vibrations at Γ", "method": {"name": "the dielectric response, starting from the crystal as relaxed in r²SCAN+D4", "program": "our DFT code", "run_in": "r²SCAN+D4, with HSE06's ε∞", "as_run": ["Our DFT code calculated the vibrations at Γ and the Born charges in r²SCAN+D4, from the forces and the Berry phases with atoms moved, for the relaxed crystal, in its magnetic order. Perturbation theory here doesn't take that functional with spin, so the electronic permittivity is HSE06's, on the same structure. In our tests HSE06's electronic permittivity was 5% below the measured one in MnO, and 7 to 25% below PBEsol+U's in four oxides."], "by_quantity": ["birefringence: HSE06, on the structure from r²SCAN+D4, of the electrons alone, at long wavelengths; in size", "electronic permittivity: HSE06, on the structure from r²SCAN+D4", "refractive index: HSE06, on the structure from r²SCAN+D4, of the electrons alone, at long wavelengths"], "in_general": "Perturbation theory gives the electronic permittivity and, except in most magnets, the Born charges. Where it can't take the ground state's functional, another stands in. Harmonic vibrations give the ions' part. Against measurements, r²SCAN's electronic permittivity was typically 5% off (HSE06's 2%), at worst 31% high or 66% low, and the top frequency 3%. Across 120 crystals, r²SCAN's static permittivity was typically 4% off below 20, and 21% above. Our DFT code gives the electrons' response and force constants. A repeat uses VASP. Our own scripts take slopes where runs give only forces or Berry phases, impose symmetry and sum rules, find the modes, and apply Gonze and Lee's formulas."}, "notes": ["Our DFT code calculated the vibrations at Γ and the Born charges in r²SCAN+D4, from the forces and the Berry phases with atoms moved, for the relaxed crystal, in its magnetic order. Perturbation theory here doesn't take that functional with spin, so the electronic permittivity is HSE06's, on the same structure. In our tests HSE06's electronic permittivity was 5% below the measured one in MnO, and 7 to 25% below PBEsol+U's in four oxides."], "structure": {"cell": {"a": 5.807, "c": 7.803}, "sites": [["K", "4a", 0, 0, 0.25], ["Cu", "4d", 0, 0.5, 0], ["F", "4b", 0, 0.5, 0.25], ["F", "8h", 0.2295, 0.7295, 0]], "relaxed_in": "r²SCAN+D4", "starting_structure": "a measured one from the Crystallography Open Database"}, "values": {"electronic_permittivity": "2.35 (in HSE06, on the structure from r²SCAN+D4)", "static_permittivity": 6.5, "refractive_index": "1.534 (in HSE06, on the structure from r²SCAN+D4)", "birefringence": "0.022 (in HSE06, on the structure from r²SCAN+D4)", "lowest_optical_vibration_at_Γ_in_cm⁻¹": "56 (in r²SCAN+D4)", "highest_vibration_at_Γ_without_the_longitudinal_shift_in_cm⁻¹": "499 (in r²SCAN+D4)", "highest_vibration_at_Γ_with_the_longitudinal_shift_in_cm⁻¹": 570}, "notes_on_the_results": {"notes": ["Electronic permittivity ε∞, with the ions held: 2.33 in the plane of a and b and 2.40 along c, with a mean of 2.35. Well below the gap and above the vibrations, the mean gives a refractive index of 1.534, and the birefringence is 0.022, with the higher index for a field along c.", "Born charges in e, as means over directions: K +1.20, Cu +2.11 (principal values +1.60, +2.28 and +2.46), F1 −1.08 (principal values −1.85, −0.69 and −0.69), F2 −1.12 (principal values −1.71, −0.83 and −0.81).", "Static permittivity, with the ions free and the cell held: 6.69 in the plane of a and b and 6.18 along c, with a mean of 6.52. Of the 4.17 that the ions add to the mean, 1.49 comes from the vibration at 128 cm⁻¹ (kinetic energy 73% K, 15% F and 12% Cu), 0.75 from that at 202 cm⁻¹ (58% Cu and 42% F) and 0.56 from that at 131 cm⁻¹ (75% K and 16% Cu). The polar vibrations' mean frequency, weighted by what each adds and taken over inverse squares, is 163 cm⁻¹.", "Optical vibrations at Γ, without the longitudinal shift, run from 56 to 499 cm⁻¹, and number 27. The lowest one's kinetic energy is 99% F, and the highest one's 100% F. With the field that a long polar wave brings, the highest frequency in any direction is 570 cm⁻¹, and that vibration's kinetic energy is 78% F and 21% Cu.", "For comparison, the crystal was relaxed again and calculated wholly in PBEsol, with a U of 7 eV on Cu, without dispersion forces. Its volume there is 1.8% larger. That gives a mean electronic permittivity of 2.64 and a static one of 8.56, with the lowest vibration at 3 cm⁻¹."]}, "run_times": {"this_calculation": ["Our DFT code, r²SCAN+D4 finite-difference Γ-point phonons with their ground state (20 atoms, 96 k-points, spin-polarised): 8.8 min on 16 vCPUs (AMD EPYC).", "Our DFT code, r²SCAN+D4 single point with Berry-phase polarisation, 10 runs (20 atoms, 245 k-points, spin-polarised): 58 s to 3.2 min each on 16 vCPUs (AMD EPYC), summing to 19 min.", "Our DFT code, HSE06 single point (20 atoms, 36 k-points, spin-polarised): 30 s on 16 vCPUs (Intel Xeon).", "Our DFT code, HSE06 DFPT permittivity and Born charges with their ground state (20 atoms, 36 k-points, spin-polarised): 6.9 min on 32 vCPUs (AMD EPYC).", "Our DFT code, PBEsol+U single point, 5 runs (20 atoms, spin-polarised): from 6 s (36 k-points, light settings) to 16 s (150 k-points) on 4 vCPUs (Intel Xeon), summing to 43 s.", "Our DFT code, PBEsol+U search for the lowest filling of the orbitals, 2 runs (20 atoms, spin-polarised, light settings): 4 s (8 k-points) and 12 s (18 k-points) on 4 vCPUs (Intel Xeon).", "Our DFT code, PBEsol+U relaxation (20 atoms, 36 k-points, spin-polarised, 6 steps): 13 s on 4 vCPUs (Intel Xeon).", "Our DFT code, PBEsol+U single point with band energies, 2 runs (20 atoms, 150 k-points, spin-polarised): 7 s (bands at 17 k-points) and 9 s (bands at 45 k-points) on 16 vCPUs (AMD EPYC).", "Our DFT code, PBEsol+U DFPT Γ-point phonons, permittivity and Born charges with their ground state (20 atoms, 64 k-points, 64-point k-mesh for the field's response in a reduced basis, spin-polarised): 7.2 min on 16 vCPUs (AMD EPYC).", "Together these used 13 vCPU-hours."]}}